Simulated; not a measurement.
{"formula": "Rb2K2OI2", "space_group": "I4/mmm", "property": "point defect", "of": {"defect": "I on O's site"}, "method": {"name": "r²SCAN+rVV10 supercell at one k-point, searched from several starting structures in PBEsol, relaxed in VASP, given its energies by single points in our DFT code, corrected for its size, and set against HSE06's band edges", "program": "VASP 6.6.1 for the supercells' structures, with our DFT code for their energies, our DFT code for the band edges and the permittivity, and pydefect 0.10.1 for the correction", "known_error": "This sort of defect wasn't checked systematically, but donors' levels deeper than 0.1 eV were 0.4 eV from measured ones on average, and anion vacancies' 0.6 eV; formation energies were 0.5 eV off for Schottky and Frenkel pairs, nearly all in halides, and a like calculation of neutral oxygen vacancies was 0.8 eV off. All those tests but the oxygen vacancies' had VASP's energies for the supercells, and not our DFT code's. The cells weren't relaxed again in our DFT code, which would usually change the energies only slightly."}, "notes": ["Charges from +1 to −1 were calculated, in a supercell of 56 atoms whose images lie 10.6 Å apart. There, at one mean-value k-point, away from Γ, VASP relaxed ten defect structures with PBEsol, and then, with r²SCAN+rVV10, the best at each charge that the defect held. A relaxation stops, often at its first step in the second functional, once it is predicted to gain under 4 meV more in the first or 8 meV in the second, and that gain is counted. One that runs out of steps may have up to 50 meV left. The size correction (after Kumagai and Oba) uses a static permittivity of 5.6 to 6.0 by axis.", "The remaining notes are on the crystal's structure and ground state.", "The gap in r²SCAN+rVV10 is typically 20 to 30% too narrow, by our tests."], "caution": "Some of these results are doubtful; see the notes after them.", "structure": {"cell": {"a": 5.289, "c": 17.948}, "sites": [["Rb", "4e", 0, 0, 0.1495], ["K", "4c", 0, 0.5, 0], ["O", "2a", 0, 0, 0], ["I", "4e", 0, 0, 0.3583]], "relaxed_in": "r²SCAN+rVV10", "starting_structure": "a calculated one, made by putting other elements into a structure from the Materials Project or the Crystallography Open Database and relaxing it with the learned potential PET-OMat"}, "values": {"host_band_gap_eV": 2.44, "stable_charges": [1, 0], "further_charges_may_be_stable": true, "transition_levels": [{"charges": "+1/0", "above_valence_band_eV": 2.3, "below_conduction_band_eV": 0.14, "kind": "shallow donor"}], "formation_energy_with_fermi_level_at_valence_band_top_eV": {"+1": 0.05, "0": 2.35}, "formation_energy_with_fermi_level_in_mid_gap_eV": 1.27, "growth_for_these_energies": {"favours_the_defect": "most", "chemical_potentials_from_elements_at_0_K_eV": {"I": -3.41, "O": -3.86}, "in_equilibrium_with": ["elemental K", "solid RbI from the Materials Project", "solid K₄OI₂ from the Materials Project"]}, "opposite_growth": {"chemical_potentials_from_elements_at_0_K_eV": {"I": -2.58, "O": -1.56}, "in_equilibrium_with": ["solid K₂O from the Materials Project", "solid Rb₃OI", "solid Rb₂K₃IO₆ from OQMD"], "adds_to_formation_energy_eV": 1.47}}, "ground_state": {"method": "r²SCAN+rVV10", "program": "our DFT code", "energy_above_hull_meV_per_atom": 0, "magnetic_order": "none"}, "notes_on_the_results": {"notes": ["Aligned by the mean electrostatic potential, HSE06's valence-band top lies 0.67 eV below r²SCAN+rVV10's, and its conduction-band bottom 0.19 eV above r²SCAN+rVV10's, whose gap is 1.58 eV with the supercell's settings. These values leave out spin–orbit coupling, which hardly changes the ground state's gap. Unless it is said below, a deep level stays put while those edges move, so its depth changes by that edge's shift.", "The formation energies and levels are from single points in our DFT code with r²SCAN+rVV10, at the same k-point, on the structures that VASP relaxed: the perfect cell's and the defect's at a charge of +1. The elements' energies are our DFT code's too, as the chemical potentials are. The structures, the spins, the orbitals that decide which states count and the band masses are VASP's. So are r²SCAN's own gap and band edges above.", "The level (+1/0) is shallow: no deeper state of its electron was found by a search that began in PBEsol, and a hydrogen-like model with a calculated band mass of 0.35 free-electron masses binds it by roughly 0.14 eV.", "At a charge of +1, it has 4 K at 2.98 Å and 2 Rb at 3.27 to 3.38 Å, where O had 4 K at 2.64 Å and 2 Rb at 2.68 Å.", "At a charge of −1 the extra electrons spread widely from each of the search's usual starting structures that settled in PBEsol, whose conduction band lies too low. So four distorted starting structures were relaxed again at a k-point where that band lies 0.77 eV higher. None gave a settled structure with those electrons localised in the gap. A DX centre isn't ruled out.", "I₂ and O₂ are taken as no richer than at 1000 K and 1 bar, and all else is at 0 K. The supercell's shape and volume were held, and the strain around this I reaches its images, so the formation energies may be too high or too low.", "Only the nearest neighbours are listed, so longer bonds may be left out. HSE06 often makes so wide a gap too narrow, by a few tenths of an eV or, in the widest, by over 2 eV, so levels may lie further from one edge or both than is given, and one just inside the true gap may be missed. The edges' error also passes into the formation energies of charged states, and of those with a shallow or localised carrier."]}, "run_times": {"this_property": ["Our DFT code, r²SCAN single point, 2 runs (7 atoms): 6 s (147 k-points) and 7 s (36 k-points) on 4 vCPUs.", "Our DFT code, r²SCAN single point with band energies, 3 runs (7 atoms): from 5 s (36 k-points, bands at 4 k-points) to 11 s (72 k-points, bands at 4 k-points) on 4 vCPUs, summing to 27 s.", "Our DFT code, HSE06 single point (7 atoms, 75 k-points): 34 s on 16 vCPUs (Intel Xeon).", "Our DFT code, r²SCAN DFPT Γ-point phonons, permittivity and Born charges with their ground state (7 atoms, 75 k-points, further k-points of its own for the field's response): 29 s on 16 vCPUs (Intel Xeon).", "pydefect, finite-size charge corrections, 9 runs: 2 to 3 s each on 4 vCPUs, summing to 20 s.", "Our DFT code, r²SCAN+rVV10 single point, 2 runs (56 atoms, 1 k-point): 58 s and 89 s (charged cell) on 4 vCPUs (Intel Xeon).", "Our DFT code, r²SCAN+rVV10 single point with band energies (7 atoms, 72 k-points, bands at 4 k-points): 11 s on 4 vCPUs (Intel Xeon).", "Its runs, timed or not, include those on the perfect crystal, and any on an element, but not those behind its hull of competing phases."]}}